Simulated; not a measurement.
{"material": "Fd-3m C(111) on Fm-3m CoSi₂(111)", "what": "A dielectric film's permittivity, and the inverse capacitance of its ideal interface, calculated in r²SCAN+rVV10", "check_against_measurements": "The interface capacitance from this method failed its check against measurements, so it is only an ideal, abrupt interface's and shouldn't be taken for a real device's. On six measured capacitors it did worse than guessing, being about 60 m²/F too low for two of amorphous Al₂O₃, for which sapphire stood in, and from 7 too low to 9 too high for the others. The permittivities were far better than guessing, but also missed the bars that were set beforehand: the static one through a few crystals with soft modes, and the electronic one narrowly.", "cell": {"method": "Both lattices are from r²SCAN+rVV10 in VASP, and the electrode is strained to fit the film. This is the pair's smallest fit, whose faces needn't be those that would grow. The learned potential PET-MAD, with D3's dispersion, relaxed 32 placings and chose the endings and how the two lie. r²SCAN+rVV10 in our DFT code then relaxed the stack to 0.01 eV/Å, within any symmetry that it nearly had, and with the electrode's last 3 Å held where that potential left it. The DFT runs have no spin. It wasn't searched for unstable modes, and nothing tests whether the two would react.", "film": {"bulk_lattice_lengths_A": [3.559, 3.559, 3.559], "atoms": 161, "thickness_between_outer_atoms_A": 22.2, "plane_at_the_interface_before_relaxing": "7 C"}, "electrode": {"bulk_lattice_lengths_A": [5.308, 5.308, 5.308], "atoms": 36, "thickness_between_outer_atoms_A": 10.3, "plane_at_the_interface_before_relaxing": "3 Si", "strain_in_the_plane": "+2.4% and +2.4%"}, "shortest_distance_across": "1.93 Å, from the electrode's Si to the film's C"}, "warnings": ["Hydrogen closes the film's outer face."], "definitions": "The permittivity is along the film's normal. For a film of thickness t, 1/C per area is t/(ε ε₀) plus this one interface's inverse capacitance, and a capacitor's other interface adds its own. t counts from where the film would begin if all its atoms had the density of its middle, and each Å by which that plane is moved into the film adds 11.29/ε m²/F. A negative value only means that the film acts thinner than t. The added oxide thickness is the same quantity in Å of SiO₂. The electrode's imperfect screening is included. A small part of that, the Fermi level's rise within its bands, was worked out from its levels outside the program. Here t counts from 0.91 Å above the electrode's highest atom. Our DFT code's own output counts t from the input's dielectric_boundary, midway between the two sides, and lacks that small part, so it prints another value.", "with_relaxed_ions": {"method": "r²SCAN+rVV10, on 5×5 k-points with 0.15 eV of Gaussian smearing. A charged sheet over the film draws in 3×10¹² electrons per cm², and the values come from a straight line through the potential's change in the film. The ions relax in its field, at 0 K, with the film free along its normal and in shear but clamped in its plane. Constant forces cancel those that the first relaxation left.", "program": "Our DFT code (PAW, 500 eV)", "known_error": "The permittivity was a median of 4% from measurements at room temperature, on 39 crystals, but four of the five measured above 30 came out 18 to 110% too high. The inverse capacitance failed its check, and in trials on about 40 stacks a thicker film, a tighter relaxation or an electrode's finer k-mesh moved it by up to 0.8 m²/F, but for one that then fell into another structure.", "warnings": ["Some of these results are doubtful; see the notes after them."], "errors_from_the_lines_bend_and_any_leak_alone": {"permittivity": 0.1, "inverse_capacitance_m2_per_F": 0.5}, "static_permittivity": 5.92, "inverse_interface_capacitance_m2_per_F": -3.6, "added_oxide_thickness_A": -1.2, "notes_on_the_results": {"warnings": ["The gate stack's results may be inaccurate because the permittivity varies by 2.1% near the middle of the film. Use a thicker film of one material."]}}, "with_frozen_ions": {"method": "r²SCAN+rVV10, on 5×5 k-points with 0.15 eV of Gaussian smearing. A charged sheet over the film draws in 3×10¹² electrons per cm², and the values come from a straight line through the potential's change in the film. The ions are frozen.", "program": "Our DFT code (PAW, 500 eV)", "known_error": "The permittivity was 5% too high on average, against 36 measured crystals. This inverse capacitance wasn't compared with measurements. A k-mesh twice as fine moved it by up to 0.3 m²/F on ten electrodes. VASP repeated it within 0.5 on five of the six stacks that had a value in both codes.", "warnings": ["Some of these results are doubtful; see the notes after them."], "errors_from_the_lines_bend_and_any_leak_alone": {"permittivity": 0.1, "inverse_capacitance_m2_per_F": 0.5}, "electronic_permittivity": 5.93, "inverse_interface_capacitance_m2_per_F": -3.2, "added_oxide_thickness_A": -1.1, "notes_on_the_results": {"warnings": ["The gate stack's results may be inaccurate because the permittivity varies by 2.2% near the middle of the film. Use a thicker film of one material."]}}, "bulk_crystal": {"method": "The dielectric response of the film's bulk crystal in r²SCAN+rVV10, along the film's normal, at 0 K and in a fixed cell", "program": "our DFT code", "known_error": "Against measurements, the electronic value was 5% too high on average (41 crystals). The static one was a median of 5% off (43), but up to 60% too high where a mode is soft, and over three times too high in rutile.", "pressure_at_this_lattice_GPa": -0.5, "static_permittivity": 5.79, "electronic_permittivity": 5.79}, "structure": {"about": "As relaxed above. The first 161 atoms are the film's.", "cell_in_the_plane_A": [[-1.258, 6.538], [-5.033, -4.359]], "symbols": "C C C C C C C C C C C C C C C C C C C C C C H C C C C C C C C C C C C C C C C C C C C C C H C C C C C C C C C C C C C C C C C C C C C C H C C C C C C C C C C C C C C C C C C C C C C H C C C C C C C C C C C C C C C C C C C C C C H C C C C C C C C C C C C C C C C C C C C C C H C C C C C C C C C C C C C C C C C C C C C C H Si Co Si Si Co Si Si Co Si Si Co Si Si Co Si Si Co Si Si Co Si Si Co Si Si Co Si Si Co Si Si Co Si Si Co Si", "positions_A": "-3.41 -2.23 39.00; -2.16 -1.50 38.52; -2.16 -1.50 36.97; -3.41 -0.77 36.46; -3.41 -0.77 34.92; -3.41 -2.23 34.40; -3.41 -2.23 32.86; -2.16 -1.50 32.35; -2.16 -1.50 30.81; -3.41 -0.77 30.29; -3.41 -0.77 28.75; -3.41 -2.23 28.24; -3.41 -2.23 26.70; -2.16 -1.50 26.19; -2.16 -1.50 24.65; -3.41 -0.77 24.13; -3.41 -0.77 22.59; -3.41 -2.22 22.08; -3.41 -2.22 20.55; -2.15 -1.50 20.01; -2.16 -1.51 18.41; -3.43 -0.79 17.96; -3.41 -2.23 40.11; -4.67 -0.05 39.00; -3.41 0.68 38.52; -3.41 0.68 36.97; -4.67 1.41 36.46; -4.67 1.41 34.92; -4.67 -0.05 34.40; -4.67 -0.05 32.86; -3.41 0.68 32.35; -3.41 0.68 30.81; -4.67 1.41 30.29; -4.67 1.41 28.75; -4.67 -0.05 28.24; -4.67 -0.05 26.70; -3.41 0.68 26.19; -3.41 0.68 24.65; -4.67 1.40 24.13; -4.67 1.40 22.59; -4.67 -0.05 22.08; -4.67 -0.05 20.53; -3.42 0.68 20.01; -3.42 0.69 18.41; -4.68 1.46 18.02; -4.67 -0.05 40.11; -2.16 -0.05 39.00; -0.90 0.68 38.52; -0.90 0.68 36.97; -2.16 1.41 36.46; -2.16 1.41 34.92; -2.16 -0.05 34.40; -2.16 -0.05 32.86; -0.90 0.68 32.35; -0.90 0.68 30.81; -2.16 1.41 30.29; -2.16 1.41 28.75; -2.16 -0.05 28.24; -2.16 -0.05 26.70; -0.90 0.68 26.19; -0.90 0.68 24.65; -2.15 1.40 24.13; -2.15 1.40 22.59; -2.16 -0.05 22.07; -2.16 -0.05 20.51; -0.90 0.68 20.01; -0.89 0.68 18.41; -2.16 1.42 17.96; -2.16 -0.05 40.11; -3.41 2.13 39.00; -2.16 2.86 38.52; -2.16 2.86 36.97; -3.41 3.58 36.46; -3.41 3.58 34.92; -3.41 2.13 34.40; -3.41 2.13 32.86; -2.16 2.86 32.35; -2.16 2.86 30.81; -3.41 3.58 30.29; -3.41 3.58 28.75; -3.41 2.13 28.24; -3.41 2.13 26.70; -2.16 2.86 26.19; -2.16 2.86 24.65; -3.41 3.58 24.13; -3.41 3.58 22.59; -3.41 2.13 22.08; -3.41 2.13 20.55; -2.16 2.86 20.03; -2.16 2.87 18.46; -3.46 3.55 18.02; -3.41 2.13 40.11; -4.67 -4.41 39.00; -4.67 2.86 38.52; -4.67 2.86 36.97; -4.67 -2.95 36.46; -4.67 -2.95 34.92; 0.36 -0.05 34.40; 0.36 -0.05 32.86; -4.67 2.86 32.35; -4.67 2.86 30.81; -4.67 -2.95 30.29; -4.67 -2.95 28.75; 0.36 -0.05 28.24; 0.36 -0.05 26.70; -4.67 2.86 26.19; -4.67 2.86 24.65; -4.67 -2.95 24.13; -4.67 -2.95 22.59; 0.35 -0.05 22.08; 0.36 -0.05 20.55; -4.67 2.86 20.09; -4.67 2.86 18.58; -4.62 -2.98 18.02; -5.93 2.13 40.11; -0.90 2.13 39.00; -4.67 -1.50 38.52; -4.67 -1.50 36.97; -0.90 3.58 36.46; -0.90 3.58 34.92; -0.90 2.13 34.40; -0.90 2.13 32.86; -4.67 -1.50 32.35; -4.67 -1.50 30.81; -0.90 3.58 30.29; -0.90 3.58 28.75; -0.90 2.13 28.24; -0.90 2.13 26.70; -4.67 -1.50 26.19; -4.67 -1.50 24.65; -0.90 3.58 24.13; -0.90 3.58 22.59; -0.90 2.13 22.08; -0.90 2.13 20.53; -4.68 -1.50 20.03; -4.68 -1.51 18.46; -0.90 3.58 17.93; -0.90 2.13 40.11; -2.16 4.31 39.00; -0.90 5.04 38.52; -0.90 5.04 36.97; -0.90 -0.77 36.46; -0.90 -0.77 34.92; -2.16 4.31 34.40; -2.16 4.31 32.86; -0.90 5.04 32.35; -0.90 5.04 30.81; -0.90 -0.77 30.29; -0.90 -0.77 28.75; -2.16 4.31 28.24; -2.16 4.31 26.70; -0.90 5.04 26.19; -0.90 5.04 24.65; -0.90 -0.77 24.13; -0.90 -0.77 22.59; -2.16 4.31 22.08; -2.16 4.31 20.53; -0.89 5.03 20.03; -0.89 5.03 18.46; -0.88 -0.78 17.96; -2.16 4.31 40.11; -4.25 0.68 6.00; -4.67 2.86 6.59; -2.57 2.13 7.30; -4.67 2.86 8.88; -2.57 2.14 9.60; -4.25 0.68 10.30; -2.54 2.13 11.88; -4.27 0.73 12.63; -4.67 2.86 13.37; -4.31 0.75 14.92; -4.67 2.86 16.29; -2.47 2.02 16.15; -0.48 1.41 6.00; -0.90 3.59 6.59; -3.83 -1.50 7.30; -0.90 3.59 8.88; -3.84 -1.50 9.60; -0.48 1.41 10.30; -3.85 -1.47 11.88; -0.43 1.39 12.63; -0.90 3.59 13.34; -0.39 1.42 14.92; -0.90 3.58 15.65; -3.79 -1.35 16.15; -3.00 4.31 6.00; -2.15 -0.05 6.59; -1.32 5.77 7.30; -2.16 -0.05 8.88; -1.32 5.76 9.60; -3.00 4.31 10.30; -1.33 5.73 11.88; -3.03 4.27 12.63; -2.15 -0.05 13.15; -3.03 4.22 14.92; -2.16 -0.05 15.29; -1.47 5.73 16.15"}, "run_times": ["structure search with the learned potential PET-MAD and D3 (197 atoms): 985 s on 16 vCPUs (AMD EPYC).", "r²SCAN+rVV10 relaxation of the stack in our DFT code (197 atoms): 282 s on 32 vCPUs (AMD EPYC).", "r²SCAN+rVV10 gating of the stack with frozen ions in our DFT code (197 atoms): 670 s on 16 vCPUs (AMD EPYC).", "r²SCAN+rVV10 gating of the stack with relaxed ions in our DFT code (197 atoms): 959 s on 32 vCPUs (AMD EPYC).", "r²SCAN+rVV10 dielectric response of the bulk crystal in our DFT code (2 atoms): 11 s on 16 vCPUs (AMD EPYC)."]}